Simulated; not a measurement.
{"formula": "CeSi", "space_group": "Pnma", "property": "relaxed structure and ground state", "method": {"name": "BLYP", "program": "dft", "in_general": "The crystal is relaxed with density functional theory in a plane-wave PAW code, using BLYP, a GGA functional, with spin. DFT starts from a learned potential's guess (PET-MAD or PET-OMat) where that lies near the starting structure, and from the starting structure too where the guess goes far. A few collinear magnetic orders are tried wherever a moment survives, and the relaxation keeps the starting symmetry unless such an order lowers it. All this is at 0 K, for perfectly ordered crystals, without zero-point energy, spin–orbit coupling, a Hubbard U or long-range dispersion forces."}, "notes": ["Ce's 4f electrons are in the valence. Functionals often place such levels poorly, and we haven't tested BLYP on them."], "caution": "Some of these results are doubtful; see the notes after them.", "structure": {"cell": {"a": 8.378, "b": 3.975, "c": 6}, "sites": [["Ce", "4c", 0.1797, 0.25, 0.1147], ["Si", "4c", 0.0351, 0.25, 0.6214]], "relaxed_in": "BLYP", "starting_structure": "a measured one from the Crystallography Open Database", "before_relaxation": {"space_group": "Pnma", "cell": {"a": 8.3, "b": 3.955, "c": 5.952}, "sites": [["Ce", "4c", 0.1794, 0.25, 0.113], ["Si", "4c", 0.0336, 0.25, 0.6205]]}}, "values": {"volume_Å3_per_atom": 24.98, "density_g_per_cm3": 5.59, "formation_energy_eV_per_atom": -0.558, "band_gap_eV": 0.0, "magnetic_order": "ferromagnetic", "net_spin_moment_μB_per_formula_unit": 0.96, "largest_atomic_spin_moment_μB": 0.8}, "measured": ["Measured at an unlisted temperature: a = 8.300 Å, b = 3.955 Å and c = 5.952 Å (Schobinger-Papamantellos and Buschow, Journal of Magnetism and Magnetic Materials 130, 242, 1994; COD 1528027). The relaxed volume is 2.3% larger. In the measured cell, the relaxed fractional coordinates put every atom within 0.02 Å of its measured place."], "notes_on_the_results": {"notes": ["Relaxed CeSi: space group Pnma, 8 atoms in the primitive cell, 24.98 Å³ per atom, 5.59 g/cm³", "Neighbours: Ce has 7 Si at 3.11 to 3.30 Å and 8 Ce (4 at 3.79, 2 at 3.86 and 2 at 3.97 Å). Si has 2 Si at 2.53 Å (103° apart) and 7 Ce at 3.11 to 3.30 Å.", "Formation energy: −0.558 eV per atom, from fcc Ce (space group Fm-3m) and Si (space group Fd-3m).", "Magnetism: undecided, since the lowest states are too close to rank with confidence. One has opposed spins and no net moment, and the results here are for another, which is ferromagnetic, with a net moment of 0.96 μB per formula unit (μ₀M = 0.223 T). The moments within atomic spheres, whose radii are about 0.4 of each atom's shortest bond and so grow with it, are Ce 0.80 μB.", "This is the lowest state found from 14 collinear starts. On the structure relaxed from parallel spins, rougher runs with fewer k-points give the states these energies in meV per Ce, by the share of Ce–Ce pairs that are opposed: parallel, 0; half at 3.79 Å, none at 3.86 Å and none at 3.97 Å, +4.5; half at 3.79 Å, half at 3.86 Å and none at 3.97 Å, +8.4; all at 3.79 Å, none at 3.86 Å and none at 3.97 Å, +9.2. With each relaxed and with the full k-points, the best other state lies 3.9 meV per Ce higher. The list leaves out further states, from +10.1 up.", "Band gap (BLYP): none, so it is a metal. The density of states at the Fermi level, averaged over about 0.1 eV, is 3.18 per eV per atom. Its spin polarisation is 62%, in favour of the majority spin."]}, "run_times": {"this_calculation": ["BLYP single point, 13 runs (8 atoms): from 6 s (168 k-points, light settings) to 2.0 min (432 k-points, spin-polarised) on 4 vCPUs, summing to 9.1 min.", "BLYP single point, 10 runs (16 atoms, spin-polarised): from 13 s to 44 s (both of those: 90 k-points, light settings) on 16 vCPUs, summing to 4.7 min.", "BLYP relaxation, 3 runs (spin-polarised): from 16 s (8 atoms, 192 k-points, 3 steps) to 89 s (16 atoms, 216 k-points, 4 steps) on 16 vCPUs (AMD EPYC), summing to 2.5 min.", "BLYP single point with band energies (8 atoms, 432 k-points, bands at 212 k-points, spin-polarised): 65 s on 16 vCPUs (Intel Xeon).", "Together these used 2.8 vCPU-hours."]}}